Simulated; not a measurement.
{"material": "amorphous Ho₀.₆Dy₀.₄O₁.₅ on GaN", "family": "amorphous insulators on GaN and silicon carbide", "design": {"channel": "GaN", "host": "Ho", "guest": "Dy", "share": 0.4, "nitrogen": 0}, "what": "one cell of amorphous Ho₀.₆Dy₀.₄O₁.₅", "formula": "Dy16Ho24O60", "method": "Quenched from the melt with the learned potential PET-MAD, which also gave the vibrations, and relaxed with its cell in r²SCAN (our DFT code). The gap with vibrations is from one snapshot, so its difference from the gap at rest is noisy. A gap is at Γ. It passes over one filled level for every 20 anions, and up to as many empty ones that are spread over fewer than ten atoms. The optical permittivity is from r²SCAN in VASP.", "check_against_measurements": {"summary": "Barriers for holes were compared with 18 photoemission values from three groups, mostly of simple oxides on GaN. A change of insulator within one group's values was 0.63 eV off, against 1.03 eV for predicting no change, but among the metal oxides alone it was hardly better than predicting no change. Barriers for electrons failed the same check (1.6 eV off, no better than no change), and oxynitrides, the interface's own dipole and the other properties are unchecked.", "properties": {"barrier for holes": {"bar": "missed, with an error in a change of 0.63 eV, where 0.5 was allowed and predicting no change gives 1.03", "least_change_taken_as_resolved": "0.65 eV"}}, "failed": {"barrier for electrons": "an error in a change of 1.63 eV, against a bar of 0.50 and 1.60 for predicting no change"}}, "known_limit": "Against 12 measured cases on GaN and SiC, ten of this method's conduction edges were within about 0.8 eV, as often high as low. MgO's was about 3 eV too low, and that of an oxide of Al and Ti 1.5 eV too high. So a change in the barrier for electrons between insulators was no better than predicting none. Where our DFT code holds a lanthanide's 4f shell in the core, it uses pslibrary's PAW files with an added f projector. That projector was set by agreement with VASP, so a repeat in VASP isn't wholly independent.", "caveats": ["The learned potential treated Dy as Y. DFT has Dy with its 4f shell in the core, so the edges leave out any 4f levels.", "The learned potential treated Ho as Y. DFT has Ho with its 4f shell in the core, so the edges leave out any 4f levels.", "By our own rule, a cell is partly crystallised if its cations' strongest Bragg peak is over half a perfect crystal's. Glassy ones have 0.15 to 0.4 of it, and some lie between.", "The hybrid's gaps of these glasses can miss those of real films by about 2 eV either way. Silica's is 9.9 eV against a measured 8.9 (Afanas'ev and Stesmans, 2000), and MgO's barriers on GaN are 2.3 eV for holes and 0.1 for electrons, against a measured 1.2 and 2.8 (Supardan and colleagues, 2019)."], "quench_ps": 13.8, "partly_crystallised": true, "density_g_cm3": 8.413, "optical_permittivity_zz": 3.82, "gap_ev": {"r2scan": 3.384, "hse06": 4.383, "dielectric_dependent_pbe0": 5.213, "dielectric_dependent_pbe0_with_vibrations": 5.236}, "cations": {"Dy": {"anions_around": 6.062, "median_bond_angstrom": 2.271}, "Ho": {"anions_around": 6.167, "median_bond_angstrom": 2.274}}, "largest_force_left_ev_angstrom": 0.048, "structure_from_learned_potential": {"lattice_angstrom": [[11.502, 0.0, 0.0], [0.0, 11.502, 0.0], [0.0, 0.0, 11.502]], "sites_fractional": [["Dy", 0.59, 0.3503, 0.1859], ["O", 0.8054, 0.6425, 0.448], ["O", 0.7969, 0.1033, 0.3529], ["Ho", 0.9079, 0.5863, 0.8289], ["Dy", 0.9354, 0.7223, 0.3092], ["Ho", 0.5005, 0.2195, 0.7729], ["Ho", 0.6197, 0.6275, 0.3849], ["Ho", 0.3647, 0.7681, 0.3355], ["O", 0.0522, 0.5537, 0.9579], ["O", 0.6733, 0.8894, 0.6587], ["O", 0.507, 0.6127, 0.7933], ["Ho", 0.6195, 0.0492, 0.0088], ["O", 0.8203, 0.698, 0.9754], ["Ho", 0.7951, 0.0356, 0.7592], ["O", 0.0623, 0.9776, 0.3747], ["Ho", 0.8609, 0.1775, 0.1801], ["Ho", 0.1209, 0.9778, 0.1997], ["O", 0.6921, 0.4792, 0.282], ["Dy", 0.1823, 0.4282, 0.8274], ["Ho", 0.4817, 0.4681, 0.9294], ["O", 0.4564, 0.8497, 0.9295], ["O", 0.1542, 0.5662, 0.1887], ["Ho", 0.0606, 0.883, 0.7773], ["O", 0.2632, 0.7051, 0.4857], ["Ho", 0.8461, 0.7645, 0.5961], ["Dy", 0.3319, 0.5094, 0.1846], ["O", 0.7792, 0.3762, 0.5309], ["O", 0.2521, 0.3742, 0.5893], ["Ho", 0.11, 0.5953, 0.5865], ["Dy", 0.4048, 0.1014, 0.3342], ["Dy", 0.3706, 0.9398, 0.0743], ["O", 0.7417, 0.7651, 0.2514], ["Ho", 0.9324, 0.0717, 0.4885], ["O", 0.259, 0.8262, 0.1766], ["Dy", 0.6232, 0.7782, 0.8082], ["Dy", 0.7523, 0.3073, 0.9176], ["O", 0.6827, 0.2176, 0.0931], ["Dy", 0.4106, 0.3625, 0.4797], ["O", 0.1851, 0.9747, 0.6678], ["O", 0.1518, 0.3219, 0.0088], ["Dy", 0.5017, 0.9341, 0.5681], ["O", 0.4153, 0.8203, 0.7002], ["O", 0.9756, 0.3172, 0.2806], ["O", 0.7995, 0.146, 0.602], ["O", 0.0486, 0.2106, 0.5357], ["Ho", 0.8657, 0.4552, 0.3817], ["Ho", 0.6641, 0.4682, 0.6669], ["O", 0.0336, 0.4787, 0.717], ["O", 0.5273, 0.5266, 0.5246], ["O", 0.9066, 0.5633, 0.2102], ["O", 0.4397, 0.0918, 0.945], ["O", 0.0345, 0.479, 0.4612], ["Ho", 0.0285, 0.4305, 0.113], ["O", 0.5168, 0.9754, 0.1855], ["O", 0.9299, 0.9395, 0.6292], ["Ho", 0.6705, 0.2104, 0.4804], ["Dy", 0.8653, 0.8838, 0.0274], ["O", 0.4037, 0.0825, 0.6766], ["O", 0.3359, 0.9381, 0.4211], ["O", 0.3591, 0.3291, 0.8563], ["O", 0.1105, 0.2571, 0.7717], ["O", 0.2595, 0.5978, 0.7208], ["O", 0.322, 0.5789, 0.9942], ["O", 0.7468, 0.6535, 0.7165], ["O", 0.7642, 0.0004, 0.133], ["O", 0.2955, 0.4097, 0.335], ["Ho", 0.2195, 0.1846, 0.6299], ["O", 0.5473, 0.2891, 0.6008], ["Dy", 0.7448, 0.6061, 0.1226], ["Dy", 0.3091, 0.2194, 0.0179], ["O", 0.2087, 0.0654, 0.9317], ["Dy", 0.1667, 0.8819, 0.5008], ["O", 0.2877, 0.0887, 0.1761], ["Dy", 0.6759, 0.9508, 0.2889], ["O", 0.2919, 0.1955, 0.4487], ["O", 0.4668, 0.626, 0.2577], ["O", 0.5962, 0.376, 0.8176], ["Ho", 0.3434, 0.7042, 0.8592], ["O", 0.647, 0.4706, 0.0344], ["O", 0.9967, 0.0752, 0.1061], ["Ho", 0.1383, 0.3321, 0.4052], ["O", 0.0094, 0.8155, 0.1504], ["O", 0.4244, 0.3632, 0.0959], ["O", 0.1963, 0.8159, 0.9037], ["O", 0.6582, 0.1452, 0.8491], ["Ho", 0.4078, 0.6514, 0.606], ["O", 0.9933, 0.7166, 0.7142], ["O", 0.9057, 0.3046, 0.037], ["Dy", 0.9363, 0.313, 0.6741], ["O", 0.515, 0.7705, 0.4619], ["O", 0.5728, 0.0404, 0.4303], ["Ho", 0.0351, 0.1672, 0.932], ["O", 0.8845, 0.199, 0.8196], ["O", 0.0212, 0.7499, 0.4773], ["O", 0.946, 0.9771, 0.8836], ["Ho", 0.1377, 0.6968, 0.0592], ["O", 0.7123, 0.9156, 0.9073], ["O", 0.8164, 0.4274, 0.7823], ["Ho", 0.3326, 0.9757, 0.8123], ["O", 0.5261, 0.2631, 0.3454]]}, "structure_after_r2scan": {"lattice_angstrom": [[11.443, -0.254, -0.226], [-0.254, 11.387, -0.285], [-0.226, -0.285, 11.405]], "sites_fractional": [["Dy", 0.5929, 0.3432, 0.1821], ["O", 0.8003, 0.651, 0.449], ["O", 0.799, 0.1082, 0.3506], ["Ho", 0.9057, 0.5941, 0.837], ["Dy", 0.9313, 0.7494, 0.3177], ["Ho", 0.5047, 0.2143, 0.7632], ["Ho", 0.6096, 0.6245, 0.3851], ["Ho", 0.3342, 0.7334, 0.3266], ["O", 0.0464, 0.5539, 0.9734], ["O", 0.6787, 0.8796, 0.6467], ["O", 0.5056, 0.6055, 0.7945], ["Ho", 0.617, 0.0402, 0.999], ["O", 0.815, 0.701, 0.9792], ["Ho", 0.7965, 0.0377, 0.7556], ["O", 0.038, 0.95, 0.3709], ["Ho", 0.8646, 0.1803, 0.1812], ["Ho", 0.1211, 0.9799, 0.2073], ["O", 0.6932, 0.4826, 0.2817], ["Dy", 0.1801, 0.4469, 0.8478], ["Ho", 0.485, 0.4613, 0.9244], ["O", 0.4777, 0.8524, 0.934], ["O", 0.1796, 0.5979, 0.2048], ["Ho", 0.0718, 0.9073, 0.7882], ["O", 0.2502, 0.697, 0.4939], ["Ho", 0.8474, 0.7666, 0.6054], ["Dy", 0.3214, 0.4821, 0.1691], ["O", 0.7781, 0.3804, 0.5292], ["O", 0.2593, 0.3749, 0.584], ["Ho", 0.1019, 0.6085, 0.6036], ["Dy", 0.402, 0.0899, 0.3318], ["Dy", 0.366, 0.9356, 0.0676], ["O", 0.7379, 0.7708, 0.2575], ["Ho", 0.93, 0.0674, 0.4922], ["O", 0.2577, 0.8326, 0.1769], ["Dy", 0.624, 0.7751, 0.7992], ["Dy", 0.7536, 0.3097, 0.9191], ["O", 0.6904, 0.2153, 0.0899], ["Dy", 0.4109, 0.3532, 0.4707], ["O", 0.1917, 0.9736, 0.6633], ["O", 0.1686, 0.3431, 0.034], ["Dy", 0.5041, 0.9218, 0.5576], ["O", 0.4269, 0.8115, 0.7023], ["O", 0.9723, 0.3292, 0.2855], ["O", 0.7998, 0.1459, 0.5986], ["O", 0.0531, 0.2057, 0.5424], ["Ho", 0.865, 0.4698, 0.3891], ["Ho", 0.6629, 0.465, 0.6656], ["O", 0.0328, 0.4912, 0.7324], ["O", 0.5263, 0.522, 0.5229], ["O", 0.9139, 0.5769, 0.2206], ["O", 0.4363, 0.0874, 0.9368], ["O", 0.0303, 0.4706, 0.4869], ["Ho", 0.0295, 0.4398, 0.1297], ["O", 0.5187, 0.9872, 0.1755], ["O", 0.9328, 0.9473, 0.6366], ["Ho", 0.6731, 0.2103, 0.4758], ["Dy", 0.8691, 0.8916, 0.022], ["O", 0.4152, 0.0661, 0.6654], ["O", 0.3289, 0.9209, 0.4057], ["O", 0.3564, 0.3156, 0.8394], ["O", 0.1062, 0.273, 0.78], ["O", 0.2566, 0.6031, 0.7278], ["O", 0.319, 0.5646, 0.9808], ["O", 0.7486, 0.65, 0.7166], ["O", 0.7648, 0.0007, 0.127], ["O", 0.2841, 0.3978, 0.3276], ["Ho", 0.2218, 0.1978, 0.6461], ["O", 0.549, 0.2854, 0.5952], ["Dy", 0.7476, 0.6097, 0.1272], ["Dy", 0.3061, 0.2122, 0.0015], ["O", 0.1963, 0.072, 0.8905], ["Dy", 0.1684, 0.8795, 0.4985], ["O", 0.286, 0.0865, 0.1624], ["Dy", 0.6741, 0.9547, 0.2802], ["O", 0.2878, 0.1823, 0.4507], ["O", 0.457, 0.6072, 0.2508], ["O", 0.5988, 0.3748, 0.8148], ["Ho", 0.3547, 0.7029, 0.8661], ["O", 0.6514, 0.4644, 0.0346], ["O", 0.0039, 0.0806, 0.1116], ["Ho", 0.134, 0.3324, 0.4186], ["O", 0.0108, 0.8209, 0.1447], ["O", 0.4324, 0.3526, 0.0799], ["O", 0.2171, 0.8254, 0.9163], ["O", 0.6568, 0.142, 0.8446], ["Ho", 0.3995, 0.6403, 0.6035], ["O", 0.9939, 0.7309, 0.7349], ["O", 0.9149, 0.3065, 0.0415], ["Dy", 0.9365, 0.3214, 0.6755], ["O", 0.4907, 0.7514, 0.4589], ["O", 0.5724, 0.0345, 0.4264], ["Ho", 0.03, 0.1785, 0.9338], ["O", 0.8836, 0.2067, 0.8189], ["O", 0.0163, 0.7465, 0.4926], ["O", 0.9468, 0.993, 0.885], ["Ho", 0.1388, 0.7071, 0.0643], ["O", 0.7197, 0.919, 0.8955], ["O", 0.8161, 0.4293, 0.7844], ["Ho", 0.3434, 0.9694, 0.8001], ["O", 0.5244, 0.2561, 0.3386]]}, "run_times": ["r²SCAN and HSE06 on the channel's crystal in our DFT code (4 atoms): 11 s on 16 vCPUs (Intel Xeon).", "melt, quench and vibrations of the glass with PET-MAD, 6 runs (100 atoms): 1,720 to 2,027 s each on 4 vCPUs (AMD EPYC).", "r²SCAN relaxation of the glass in our DFT code, 6 runs (100 atoms): 150 to 408 s each on 16 vCPUs (Intel Xeon).", "levels of the glass in our DFT code, once with HSE06 and twice with dielectric-dependent PBE0, 6 runs (100 atoms): 287 to 446 s each on 16 vCPUs (Intel Xeon).", "melt and quench of the insulator on the channel with PET-MAD, 10 runs (277 atoms): 789 to 1,380 s each on 16 vCPUs (AMD EPYC, Intel Xeon).", "r²SCAN relaxation of the stack in our DFT code, 10 runs (367 atoms): 320 to 744 s each on 16 vCPUs (AMD EPYC, Intel Xeon)."]}